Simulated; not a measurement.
{"formula": "ScZr2Co2", "space_group": "P4/mbm", "property": "plasma frequency and Fermi velocity", "method": {"name": "r²SCAN", "program": "The DFT code and BoltzTraP2 26.3.1", "known_error": "In our tests on 28 metals, its plasma frequencies missed the measured ones by 13% in the median and were mostly too high, most of all in the magnets Fe and FeSn, at 1.7 and 2.6 times the measured."}, "notes": ["BoltzTraP2 interpolated the bands from 1323 irreducible k-points. The sums over the Fermi surface are at 300 K, without spin–orbit coupling. The plasma frequency is Drude's, unscreened. All electrons are taken to have one mean free path λ, which isn't calculated. Correlations that make electrons heavier are left out.", "These are the figures of the magnetic order that is given, and can change much with that order.", "The remaining notes are on the crystal's structure and ground state.", "r²SCAN puts the magnetic metals Cr, Fe and Co too low in energy beside many of their compounds, so one that has been made can seem unstable, most of all where that element is among its competing phases.", "r²SCAN can give a metal moments that are too large, or that the real one lacks, and can choose the wrong order."], "values": {"plasma_frequency_eV": 2.26, "rms_fermi_velocity_1e5_m_per_s": 1.92, "resistivity_times_mean_free_path_1e-16_ohm_m2": 20.4, "lowest_plasma_frequency_eV": 1.96, "highest_plasma_frequency_eV": 2.77, "resistivity_times_mean_free_path_along_best_axis_1e-16_ohm_m2": 13.8, "resistivity_times_mean_free_path_along_worst_axis_1e-16_ohm_m2": 26.8}, "structure": {"cell": {"a": 7.36, "c": 3.277}, "sites": [["Sc", "2a", 0, 0, 0], ["Zr", "4h", 0.1617, 0.6617, 0.5], ["Co", "4g", 0.3687, 0.8687, 0]], "relaxed_in": "r²SCAN", "starting_structure": "a calculated one from the Alexandria database"}, "ground_state": {"method": "r²SCAN", "program": "dft", "energy_above_hull_meV_per_atom": 128, "magnetic_order": "antiferromagnetic"}, "notes_on_the_results": {"notes": ["The plasma frequency is 1.96 eV in the ab plane and 2.77 along c, with a root mean square of 2.26. On their own k-mesh, these sums have 0.94 states per eV and atom at the Fermi level.", "The resistivity times λ is 26.8 × 10⁻¹⁶ Ω m² in the ab plane and 13.8 along c, with a harmonic mean of 20.4."]}, "run_times": {"this_property": ["r²SCAN single point with band energies, 9 runs (10 atoms, 500 k-points, spin-polarised): from 18 s (bands at 81 k-points) to 38 s (bands at 500 k-points) on 16 vCPUs (AMD EPYC), summing to 4.7 min.", "BoltzTraP2, band interpolation and Boltzmann transport, 4 runs (10 atoms, 14 bands): from 4 s (81 irreducible k-points) to 13 s (1,323 irreducible k-points) on 4 vCPUs (Intel Xeon), summing to 26 s.", "Together these used 76 vCPU-minutes."]}}